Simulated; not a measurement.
{"formula": "CsAu(SeO4)2", "space_group": "C2/m", "property": "band gap under pressure", "method": {"name": "r²SCAN, from cells of slightly less and more volume with the shape and atoms relaxed, at 0 K", "program": "dft", "known_error": "In our tests of r²SCAN on nine mostly stiff crystals without moments, the gap's dE/d ln V was on average 1.0 eV from the measured one and its dE/dP 7 meV per GPa, though a soft crystal's error per GPa can be many times that."}, "notes": ["The slopes leave out spin–orbit coupling, which can change them.", "The remaining notes are on the crystal's structure and ground state.", "In our tests on compounds of Rh, Ir, Pd, Pt or Au with oxygen or a halogen, the gap in r²SCAN was typically 30 to 50% narrower than HSE06's, which may itself be too wide."], "caution": "Some of these results are doubtful; see the notes after them.", "values": {"gap_slope_with_pressure_meV_per_GPa": 11.5, "gap_slope_with_log_volume_eV": -0.21, "least_direct_gap_slope_with_log_volume_eV": -0.23, "hydrostatic_bulk_modulus_GPa": 18.4}, "structure": {"cell": {"a": 10.831, "b": 5.298, "c": 7.909, "beta": 115.32}, "sites": [["Cs", "2a", 0, 0, 0], ["Au", "2d", 0, 0.5, 0.5], ["Se", "4i", 0.1949, 0, 0.6446], ["O", "4i", 0.1758, 0, 0.4314], ["O", "4i", 0.3467, 0, 0.8111], ["O", "8j", 0.1124, 0.2482, 0.6918]], "relaxed_in": "r²SCAN", "starting_structure": "a calculated one, made by putting other elements into a structure from the Materials Project or the Crystallography Open Database and relaxing it with the learned potential PET-OMat"}, "ground_state": {"method": "r²SCAN", "program": "dft", "energy_above_hull_meV_per_atom": 0, "band_gap_eV": 1.89, "band_gap_with_spin_orbit_eV": 1.94, "magnetic_order": "none"}, "notes_on_the_results": {"notes": ["With 2% less and more volume (steps of 0.02 in ln V), and the shape and atoms relaxed, the pressure changes by +0.40 and −0.34 GPa, which is a bulk modulus of 18.4 GPa. Each 1% of volume changes a by 0.54%, b by 0.04% and c by 0.51%, and the angles too.", "The r²SCAN gap changes by +4 meV when squeezed and by −4 meV when stretched, so dE/d ln V is −0.21 eV and dE/dP is 11.5 meV per GPa.", "The least direct gap changes by +5 meV when squeezed and by −4 meV when stretched, so its dE/d ln V is −0.23 eV and its dE/dP is 12.7 meV per GPa.", "A slope of under 1 eV in the volume is within the method's error, so even its sign is unsure."]}, "run_times": {"this_property": ["r²SCAN relaxation in a fixed cell, 7 runs (12 atoms, 192 k-points): from 11 s (2 steps) to 38 s (4 steps) on 16 vCPUs (Intel Xeon), summing to 3.2 min.", "r²SCAN single point with band energies, 3 runs (12 atoms, 60 k-points, bands at 56 k-points): 25 to 26 s each on 4 vCPUs (Intel Xeon), summing to 76 s.", "Together these used 56 vCPU-minutes."]}}